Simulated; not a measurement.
{"formula": "(NH4)4HgBr6", "space_group": "P4/mnc", "property": "band gap", "method": {"name": "HSE06, without phonons or spin–orbit coupling, but for the values that name the coupling", "program": "dft", "known_error": ""}, "notes": ["The change that spin–orbit coupling makes to the gap is from HSE06 made self-consistent with it."], "structure": {"cell": {"a": 9.006, "c": 8.802}, "sites": [["N", "8g", 0.1443, 0.6443, 0.25], ["H", "16i", 0.0549, 0.6427, 0.1762], ["H", "16i", 0.142, 0.741, 0.3111], ["Hg", "2a", 0, 0, 0], ["Br", "4e", 0, 0, 0.2883], ["Br", "8h", 0.1351, 0.3246, 0]], "relaxed_in": "r²SCAN+rVV10", "starting_structure": "a calculated one from the Materials Project"}, "values": {"band_gap_eV": 3.23, "gap_type": "indirect", "valence_top_at": "R", "conduction_bottom_at": "Γ", "least_direct_gap_eV": 3.36, "least_direct_gap_at": "Γ", "band_gap_with_spin_orbit_eV": 3.18, "least_direct_gap_with_spin_orbit_eV": 3.33}, "ground_state": {"method": "r²SCAN+rVV10", "program": "dft", "energy_above_hull_meV_per_atom": 3, "band_gap_eV": 2.5, "band_gap_with_spin_orbit_eV": 2.46, "magnetic_order": "none"}, "run_times": {"this_property": ["HSE06 single point with band energies, 2 runs (54 atoms): 23 s (8 k-points, bands at 1 k-point) and 43 s (3×3×3 k-mesh, bands at 5 k-points) on 32 vCPUs (Intel Xeon).", "HSE06+SOC single point with band energies (54 atoms, 8 k-points, bands at 1 k-point): 51 s on 32 vCPUs (AMD EPYC).", "Together these used 62 vCPU-minutes."]}}